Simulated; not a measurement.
{"material": "amorphous La₀.₈Zr₀.₂O₀.₉₇N₀.₄₂ on GaN", "family": "amorphous insulators on GaN and silicon carbide", "design": {"channel": "GaN", "host": "La", "guest": "Zr", "share": 0.2, "nitrogen": 0.3}, "what": "one periodic stack of amorphous La₀.₈Zr₀.₂O₀.₉₇N₀.₄₂ and GaN(0001), with two interfaces", "formula": "Ga120La33Zr8H18N139O46", "method": "Quenched from the melt with the learned potential PET-MAD, and partly relaxed in r²SCAN with the channel's inner planes held. The barriers use this stack's line-up, HSE06 edges for the channel, and dielectric-dependent PBE0 edges for the vibrating glass. The channel is two mirrored halves, whose backs are capped with hydrogen and face each other across a gap.", "check_against_measurements": {"summary": "Barriers for holes were compared with 18 photoemission values from three groups, mostly of simple oxides on GaN. A change of insulator within one group's values was 0.63 eV off, against 1.03 eV for predicting no change, but among the metal oxides alone it was hardly better than predicting no change. Barriers for electrons failed the same check (1.6 eV off, no better than no change), and oxynitrides, the interface's own dipole and the other properties are unchecked.", "properties": {"barrier for holes": {"bar": "missed, with an error in a change of 0.63 eV, where 0.5 was allowed and predicting no change gives 1.03", "least_change_taken_as_resolved": "0.65 eV"}}, "failed": {"barrier for electrons": "an error in a change of 1.63 eV, against a bar of 0.50 and 1.60 for predicting no change"}}, "known_limit": "Against 12 measured cases on GaN and SiC, ten of this method's conduction edges were within about 0.8 eV, as often high as low. MgO's was about 3 eV too low, and that of an oxide of Al and Ti 1.5 eV too high. So a change in the barrier for electrons between insulators was no better than predicting none.", "caveats": ["By our own rule, a cell is partly crystallised if its cations' strongest Bragg peak is over half a perfect crystal's. Glassy ones have 0.15 to 0.4 of it, and some lie between.", "The hybrid's gaps of these glasses can miss those of real films by about 2 eV either way. Silica's is 9.9 eV against a measured 8.9 (Afanas'ev and Stesmans, 2000), and MgO's barriers on GaN are 2.3 eV for holes and 0.1 for electrons, against a measured 1.2 and 2.8 (Supardan and colleagues, 2019)."], "against_photoemission": "This very pair wasn't compared. In the check's La₂O₃ on GaN, the barrier for holes is 0.97 eV below one group's measured value. Nitrogen moves the valence edge, and this design may miss by another amount.", "quench_ps": 13.8, "partly_crystallised": false, "strongest_bragg_peak_of_the_cations": 0.277, "barriers_ev": {"electrons": 1.633, "holes": -1.446}, "r2scan_gap_at_one_k_point_ev": 0.682, "largest_force_left_ev_angstrom": 0.096, "structure_from_learned_potential": {"lattice_angstrom": [[9.567, 5.524, 0.0], [-9.567, 5.524, 0.0], [0.0, 0.0, 49.354]], "sites_fractional": [["Ga", 0.0058, 0.5052, 0.5714], ["Ga", 0.1864, 0.8312, 0.5682], ["Ga", 0.9974, 0.9926, 0.5719], ["Ga", 0.1653, 0.3355, 0.5691], ["Ga", 0.3377, 0.6901, 0.5654], ["Ga", 0.3296, 0.169, 0.5594], ["Ga", 0.4985, 0.5081, 0.5695], ["Ga", 0.6716, 0.8361, 0.5659], ["Ga", 0.4834, 0.9832, 0.5664], ["Ga", 0.6552, 0.3239, 0.5706], ["Ga", 0.8331, 0.6588, 0.57], ["Ga", 0.832, 0.1624, 0.5689], ["N", 0.162, 0.6621, 0.5528], ["N", 0.3321, 0.0052, 0.5529], ["N", 0.161, 0.1665, 0.5559], ["N", 0.3313, 0.509, 0.5574], ["N", 0.5088, 0.836, 0.5517], ["N", 0.4973, 0.3388, 0.5559], ["N", 0.6695, 0.6651, 0.5558], ["N", 0.8399, 0.001, 0.555], ["N", 0.6577, 0.1577, 0.5572], ["N", 0.8281, 0.4894, 0.5574], ["N", 0.008, 0.8288, 0.5582], ["N", 0.9984, 0.3335, 0.5567], ["Ga", 0.1648, 0.6651, 0.5144], ["Ga", 0.3329, 0.9985, 0.5136], ["Ga", 0.1624, 0.1661, 0.5152], ["Ga", 0.3329, 0.5012, 0.5163], ["Ga", 0.5014, 0.8334, 0.5136], ["Ga", 0.5029, 0.3366, 0.5151], ["Ga", 0.6677, 0.6665, 0.516], ["Ga", 0.8346, 0.0007, 0.5158], ["Ga", 0.6661, 0.1657, 0.5165], ["Ga", 0.8337, 0.4988, 0.5171], ["Ga", 0.0011, 0.8327, 0.5172], ["Ga", 0.9995, 0.3343, 0.5166], ["N", 0.0, 0.5, 0.5029], ["N", 0.1667, 0.8333, 0.5029], ["N", 0.0, 0.0, 0.5029], ["N", 0.1667, 0.3333, 0.5029], ["N", 0.3333, 0.6667, 0.5029], ["N", 0.3333, 0.1667, 0.5029], ["N", 0.5, 0.5, 0.5029], ["N", 0.6667, 0.8333, 0.5029], ["N", 0.5, 0.0, 0.5029], ["N", 0.6667, 0.3333, 0.5029], ["N", 0.8333, 0.6667, 0.5029], ["N", 0.8333, 0.1667, 0.5029], ["Ga", 0.0, 0.5, 0.4632], ["Ga", 0.1667, 0.8333, 0.4632], ["Ga", 0.0, 0.0, 0.4632], ["Ga", 0.1667, 0.3333, 0.4632], ["Ga", 0.3333, 0.6667, 0.4632], ["Ga", 0.3333, 0.1667, 0.4632], ["Ga", 0.5, 0.5, 0.4632], ["Ga", 0.6667, 0.8333, 0.4632], ["Ga", 0.5, 0.0, 0.4632], ["Ga", 0.6667, 0.3333, 0.4632], ["Ga", 0.8333, 0.6667, 0.4632], ["Ga", 0.8333, 0.1667, 0.4632], ["N", 0.1667, 0.6667, 0.4503], ["N", 0.3333, 1.0, 0.4503], ["N", 0.1667, 0.1667, 0.4503], ["N", 0.3333, 0.5, 0.4503], ["N", 0.5, 0.8333, 0.4503], ["N", 0.5, 0.3333, 0.4503], ["N", 0.6667, 0.6667, 0.4503], ["N", 0.8333, 1.0, 0.4503], ["N", 0.6667, 0.1667, 0.4503], ["N", 0.8333, 0.5, 0.4503], ["N", 0.0, 0.8333, 0.4503], ["N", 1.0, 0.3333, 0.4503], ["Ga", 0.1667, 0.6667, 0.4106], ["Ga", 0.3333, 1.0, 0.4106], ["Ga", 0.1667, 0.1667, 0.4106], ["Ga", 0.3333, 0.5, 0.4106], ["Ga", 0.5, 0.8333, 0.4106], ["Ga", 0.5, 0.3333, 0.4106], ["Ga", 0.6667, 0.6667, 0.4106], ["Ga", 0.8333, 1.0, 0.4106], ["Ga", 0.6667, 0.1667, 0.4106], ["Ga", 0.8333, 0.5, 0.4106], ["Ga", 0.0, 0.8333, 0.4106], ["Ga", 1.0, 0.3333, 0.4106], ["N", 0.0, 0.5, 0.3977], ["N", 0.1667, 0.8333, 0.3977], ["N", 0.0, 0.0, 0.3977], ["N", 0.1667, 0.3333, 0.3977], ["N", 0.3333, 0.6667, 0.3977], ["N", 0.3333, 0.1667, 0.3977], ["N", 0.5, 0.5, 0.3977], ["N", 0.6667, 0.8333, 0.3977], ["N", 0.5, 0.0, 0.3977], ["N", 0.6667, 0.3333, 0.3977], ["N", 0.8333, 0.6667, 0.3977], ["N", 0.8333, 0.1667, 0.3977], ["Ga", 0.0, 0.5, 0.358], ["Ga", 0.1667, 0.8333, 0.358], ["Ga", 0.0, 0.0, 0.358], ["Ga", 0.1667, 0.3333, 0.358], ["Ga", 0.3333, 0.6667, 0.358], ["Ga", 0.3333, 0.1667, 0.358], ["Ga", 0.5, 0.5, 0.358], ["Ga", 0.6667, 0.8333, 0.358], ["Ga", 0.5, 0.0, 0.358], ["Ga", 0.6667, 0.3333, 0.358], ["Ga", 0.8333, 0.6667, 0.358], ["Ga", 0.8333, 0.1667, 0.358], ["N", 0.1667, 0.6667, 0.345], ["N", 0.3333, 1.0, 0.345], ["N", 0.1667, 0.1667, 0.345], ["N", 0.3333, 0.5, 0.345], ["N", 0.5, 0.8333, 0.345], ["N", 0.5, 0.3333, 0.345], ["N", 0.6667, 0.6667, 0.345], ["N", 0.8333, 1.0, 0.345], ["N", 0.6667, 0.1667, 0.345], ["N", 0.8333, 0.5, 0.345], ["N", 0.0, 0.8333, 0.345], ["N", 1.0, 0.3333, 0.345], ["H", 0.3333, 1.0, 0.3244], ["H", 0.1667, 0.1667, 0.3244], ["H", 0.3333, 0.5, 0.3244], ["H", 0.5, 0.8333, 0.3244], ["H", 0.6667, 0.6667, 0.3244], ["H", 0.6667, 0.1667, 0.3244], ["H", 0.8333, 0.5, 0.3244], ["H", 0.0, 0.8333, 0.3244], ["H", 1.0, 0.3333, 0.3244], ["Ga", 0.002, 0.5035, 0.9987], ["Ga", 0.1644, 0.8302, 0.9989], ["Ga", 0.9983, 0.0029, 0.0069], ["Ga", 0.1651, 0.332, 0.0084], ["Ga", 0.3334, 0.6676, 0.9989], ["Ga", 0.3342, 0.1706, 0.9984], ["Ga", 0.4979, 0.4968, 0.0], ["Ga", 0.6741, 0.8346, 0.9984], ["Ga", 0.5084, 0.0039, 0.9999], ["Ga", 0.6648, 0.3413, 0.9994], ["Ga", 0.8353, 0.6666, 0.011], ["Ga", 0.8464, 0.1737, 0.9946], ["N", 0.1681, 0.6678, 0.0127], ["N", 0.3345, 0.9997, 0.0111], ["N", 0.1665, 0.1655, 0.0147], ["N", 0.3338, 0.5013, 0.0131], ["N", 0.504, 0.8327, 0.012], ["N", 0.4981, 0.3331, 0.014], ["N", 0.6665, 0.6657, 0.0138], ["N", 0.8328, 0.0041, 0.0129], ["N", 0.6752, 0.1747, 0.0106], ["N", 0.8372, 0.5002, 0.0141], ["N", 0.0026, 0.8375, 0.0141], ["N", 0.0011, 0.3385, 0.0138], ["Ga", 0.167, 0.6664, 0.0523], ["Ga", 0.3343, 0.0003, 0.0517], ["Ga", 0.1687, 0.1666, 0.0548], ["Ga", 0.3353, 0.5026, 0.0535], ["Ga", 0.5002, 0.8335, 0.052], ["Ga", 0.5001, 0.3331, 0.0528], ["Ga", 0.6634, 0.6668, 0.0538], ["Ga", 0.8308, 0.0011, 0.0529], ["Ga", 0.6683, 0.1678, 0.0513], ["Ga", 0.8336, 0.4961, 0.054], ["Ga", 0.0033, 0.8353, 0.0549], ["Ga", 0.9973, 0.3333, 0.0533], ["N", 0.0, 0.5, 0.0656], ["N", 0.1667, 0.8333, 0.0656], ["N", 0.0, 0.0, 0.0656], ["N", 0.1667, 0.3333, 0.0656], ["N", 0.3333, 0.6667, 0.0656], ["N", 0.3333, 0.1667, 0.0656], ["N", 0.5, 0.5, 0.0656], ["N", 0.6667, 0.8333, 0.0656], ["N", 0.5, 0.0, 0.0656], ["N", 0.6667, 0.3333, 0.0656], ["N", 0.8333, 0.6667, 0.0656], ["N", 0.8333, 0.1667, 0.0656], ["Ga", 0.0, 0.5, 0.1052], ["Ga", 0.1667, 0.8333, 0.1052], ["Ga", 0.0, 0.0, 0.1052], ["Ga", 0.1667, 0.3333, 0.1052], ["Ga", 0.3333, 0.6667, 0.1052], ["Ga", 0.3333, 0.1667, 0.1052], ["Ga", 0.5, 0.5, 0.1052], ["Ga", 0.6667, 0.8333, 0.1052], ["Ga", 0.5, 0.0, 0.1052], ["Ga", 0.6667, 0.3333, 0.1052], ["Ga", 0.8333, 0.6667, 0.1052], ["Ga", 0.8333, 0.1667, 0.1052], ["N", 0.1667, 0.6667, 0.1182], ["N", 0.3333, 1.0, 0.1182], ["N", 0.1667, 0.1667, 0.1182], ["N", 0.3333, 0.5, 0.1182], ["N", 0.5, 0.8333, 0.1182], ["N", 0.5, 0.3333, 0.1182], ["N", 0.6667, 0.6667, 0.1182], ["N", 0.8333, 1.0, 0.1182], ["N", 0.6667, 0.1667, 0.1182], ["N", 0.8333, 0.5, 0.1182], ["N", 0.0, 0.8333, 0.1182], ["N", 1.0, 0.3333, 0.1182], ["Ga", 0.1667, 0.6667, 0.1579], ["Ga", 0.3333, 1.0, 0.1579], ["Ga", 0.1667, 0.1667, 0.1579], ["Ga", 0.3333, 0.5, 0.1579], ["Ga", 0.5, 0.8333, 0.1579], ["Ga", 0.5, 0.3333, 0.1579], ["Ga", 0.6667, 0.6667, 0.1579], ["Ga", 0.8333, 1.0, 0.1579], ["Ga", 0.6667, 0.1667, 0.1579], ["Ga", 0.8333, 0.5, 0.1579], ["Ga", 0.0, 0.8333, 0.1579], ["Ga", 1.0, 0.3333, 0.1579], ["N", 0.0, 0.5, 0.1708], ["N", 0.1667, 0.8333, 0.1708], ["N", 0.0, 0.0, 0.1708], ["N", 0.1667, 0.3333, 0.1708], ["N", 0.3333, 0.6667, 0.1708], ["N", 0.3333, 0.1667, 0.1708], ["N", 0.5, 0.5, 0.1708], ["N", 0.6667, 0.8333, 0.1708], ["N", 0.5, 0.0, 0.1708], ["N", 0.6667, 0.3333, 0.1708], ["N", 0.8333, 0.6667, 0.1708], ["N", 0.8333, 0.1667, 0.1708], ["Ga", 0.0, 0.5, 0.2105], ["Ga", 0.1667, 0.8333, 0.2105], ["Ga", 0.0, 0.0, 0.2105], ["Ga", 0.1667, 0.3333, 0.2105], ["Ga", 0.3333, 0.6667, 0.2105], ["Ga", 0.3333, 0.1667, 0.2105], ["Ga", 0.5, 0.5, 0.2105], ["Ga", 0.6667, 0.8333, 0.2105], ["Ga", 0.5, 0.0, 0.2105], ["Ga", 0.6667, 0.3333, 0.2105], ["Ga", 0.8333, 0.6667, 0.2105], ["Ga", 0.8333, 0.1667, 0.2105], ["N", 0.1667, 0.6667, 0.2235], ["N", 0.3333, 1.0, 0.2235], ["N", 0.1667, 0.1667, 0.2235], ["N", 0.3333, 0.5, 0.2235], ["N", 0.5, 0.8333, 0.2235], ["N", 0.5, 0.3333, 0.2235], ["N", 0.6667, 0.6667, 0.2235], ["N", 0.8333, 1.0, 0.2235], ["N", 0.6667, 0.1667, 0.2235], ["N", 0.8333, 0.5, 0.2235], ["N", 0.0, 0.8333, 0.2235], ["N", 1.0, 0.3333, 0.2235], ["H", 0.3333, 1.0, 0.2441], ["H", 0.1667, 0.1667, 0.2441], ["H", 0.3333, 0.5, 0.2441], ["H", 0.5, 0.8333, 0.2441], ["H", 0.6667, 0.6667, 0.2441], ["H", 0.6667, 0.1667, 0.2441], ["H", 0.8333, 0.5, 0.2441], ["H", 0.0, 0.8333, 0.2441], ["H", 1.0, 0.3333, 0.2441], ["O", 0.8622, 0.4555, 0.6729], ["O", 0.5231, 0.995, 0.9619], ["N", 0.3157, 0.1875, 0.962], ["La", 0.5866, 0.9799, 0.6255], ["O", 0.9209, 0.646, 0.8512], ["O", 0.409, 0.2305, 0.8498], ["La", 0.5578, 0.1576, 0.8749], ["O", 0.7196, 0.5888, 0.7881], ["O", 0.9889, 0.3697, 0.8297], ["La", 0.3284, 0.0023, 0.94], ["La", 0.7421, 0.6427, 0.947], ["La", 0.2332, 0.508, 0.8177], ["O", 0.6066, 0.1158, 0.6621], ["O", 0.6021, 0.531, 0.9116], ["La", 0.7571, 0.5725, 0.691], ["O", 0.2665, 0.4767, 0.7708], ["O", 0.5594, 0.7081, 0.7354], ["O", 0.5053, 0.5114, 0.9634], ["O", 0.0247, 0.0727, 0.8845], ["La", 0.9535, 0.4541, 0.8689], ["O", 0.4829, 0.5085, 0.6074], ["O", 0.1713, 0.8433, 0.6703], ["N", 0.9075, 0.2097, 0.9588], ["O", 0.7847, 0.2148, 0.8926], ["N", 0.8939, 0.6314, 0.9111], ["Zr", 0.5241, 0.8222, 0.9463], ["La", 0.4244, 0.6143, 0.6937], ["O", 0.623, 0.0585, 0.7213], ["La", 0.8234, 0.1763, 0.8062], ["O", 0.8295, 0.1598, 0.6064], ["N", 0.611, 0.3985, 0.7283], ["N", 0.4648, 0.7094, 0.8056], ["O", 0.9254, 0.2188, 0.6551], ["O", 0.6103, 0.2918, 0.6076], ["Zr", 0.4358, 0.3095, 0.7039], ["N", 0.6907, 0.969, 0.8389], ["La", 0.0465, 0.8688, 0.8767], ["Zr", 0.7292, 0.5784, 0.8787], ["La", 0.7395, 0.9547, 0.7443], ["La", 0.6854, 0.7498, 0.8239], ["N", 0.1129, 0.5179, 0.9089], ["N", 0.6918, 0.8236, 0.9608], ["N", 0.619, 0.9989, 0.7782], ["O", 0.6512, 0.8405, 0.6026], ["O", 0.2912, 0.3474, 0.9167], ["N", 0.5032, 0.2064, 0.9172], ["Zr", 0.0721, 0.6623, 0.9295], ["La", 0.4173, 0.3075, 0.6311], ["O", 0.7335, 0.3118, 0.7828], ["O", 0.976, 0.4048, 0.7251], ["La", 0.7873, 0.9949, 0.8838], ["O", 0.3154, 0.7392, 0.7147], ["O", 0.598, 0.5475, 0.846], ["O", 0.1996, 0.671, 0.8442], ["La", 0.325, 0.7179, 0.7619], ["Zr", 0.3351, 0.0887, 0.8161], ["La", 0.2595, 0.5781, 0.6243], ["La", 0.4166, 0.9619, 0.69], ["O", 0.0932, 0.6167, 0.777], ["O", 0.2724, 0.468, 0.8605], ["O", 0.6726, 0.3953, 0.9635], ["La", 0.8375, 0.3642, 0.629], ["N", 0.3451, 0.8393, 0.5947], ["Zr", 0.4515, 0.3427, 0.9362], ["Zr", 0.0312, 0.1623, 0.6293], ["La", 0.09, 0.7483, 0.8145], ["O", 0.9434, 0.6742, 0.7204], ["O", 0.1748, 0.1523, 0.6549], ["N", 0.5183, 0.4484, 0.6681], ["N", 0.3362, 0.3979, 0.7205], ["O", 0.9347, 0.0917, 0.7131], ["La", 0.5341, 0.145, 0.7588], ["O", 0.1791, 0.3297, 0.6078], ["N", 0.2193, 0.8269, 0.905], ["O", 0.5144, 0.7806, 0.6539], ["La", 0.0999, 0.2969, 0.7419], ["N", 0.3275, 0.9191, 0.7935], ["La", 0.8151, 0.2191, 0.6936], ["La", 0.089, 0.6129, 0.6944], ["O", 0.1226, 0.8105, 0.9627], ["O", 0.8237, 0.6496, 0.6076], ["La", 0.6271, 0.3904, 0.819], ["O", 0.4264, 0.257, 0.7884], ["La", 0.6714, 0.6987, 0.6322], ["La", 0.0932, 0.993, 0.6912], ["O", 0.3351, 0.6628, 0.961], ["O", 0.2186, 0.5427, 0.6676], ["La", 0.7642, 0.2796, 0.9375], ["O", 0.5429, 0.8465, 0.9068], ["N", 0.9968, 0.9849, 0.6098], ["O", 0.0001, 0.5054, 0.9616], ["O", 0.9317, 0.1354, 0.7715], ["La", 0.0369, 0.805, 0.6282], ["La", 0.3169, 0.6799, 0.8836], ["La", 0.2443, 0.2614, 0.8735], ["O", 0.876, 0.779, 0.6623], ["La", 0.8676, 0.5125, 0.7568], ["O", 0.5364, 0.1179, 0.8265], ["La", 0.497, 0.5037, 0.7608], ["La", 0.1401, 0.392, 0.943], ["N", 0.0443, 0.542, 0.6093], ["Zr", 0.5087, 0.9166, 0.8121], ["N", 0.3234, 0.0901, 0.7087], ["O", 0.7903, 0.7864, 0.8722], ["O", 0.7122, 0.3894, 0.864], ["N", 0.1453, 0.9655, 0.8338]]}, "structure_after_r2scan": {"lattice_angstrom": [[9.567, 5.524, 0.0], [-9.567, 5.524, 0.0], [0.0, 0.0, 49.354]], "sites_fractional": [["Ga", 0.005, 0.5069, 0.5716], ["Ga", 0.1869, 0.8319, 0.5688], ["Ga", 0.9981, 0.9943, 0.5721], ["Ga", 0.1638, 0.3368, 0.5696], ["Ga", 0.3382, 0.6912, 0.5656], ["Ga", 0.3296, 0.1697, 0.5603], ["Ga", 0.4969, 0.507, 0.5696], ["Ga", 0.6719, 0.8365, 0.5665], ["Ga", 0.4836, 0.9842, 0.567], ["Ga", 0.654, 0.324, 0.5703], ["Ga", 0.8313, 0.6588, 0.5703], ["Ga", 0.8319, 0.1641, 0.5684], ["N", 0.1625, 0.6632, 0.5528], ["N", 0.332, 0.0062, 0.553], ["N", 0.162, 0.1689, 0.5558], ["N", 0.3305, 0.5093, 0.5571], ["N", 0.5099, 0.8373, 0.5519], ["N", 0.4968, 0.3392, 0.5555], ["N", 0.6683, 0.6653, 0.5558], ["N", 0.8395, 0.0013, 0.555], ["N", 0.6569, 0.1581, 0.5567], ["N", 0.827, 0.4902, 0.5571], ["N", 0.007, 0.8286, 0.5583], ["N", 0.9984, 0.3353, 0.5562], ["Ga", 0.1649, 0.6652, 0.5148], ["Ga", 0.3329, 0.9989, 0.514], ["Ga", 0.1627, 0.1665, 0.5157], ["Ga", 0.3326, 0.5013, 0.5167], ["Ga", 0.5016, 0.8336, 0.514], ["Ga", 0.5025, 0.3365, 0.5154], ["Ga", 0.6675, 0.6666, 0.5163], ["Ga", 0.8344, 0.0005, 0.5161], ["Ga", 0.6656, 0.1655, 0.5167], ["Ga", 0.8335, 0.4989, 0.5173], ["Ga", 0.0011, 0.8324, 0.5177], ["Ga", 0.9997, 0.3346, 0.5168], ["N", 0.0, 0.5, 0.5029], ["N", 0.1667, 0.8333, 0.5029], ["N", 0.0, 0.0, 0.5029], ["N", 0.1667, 0.3333, 0.5029], ["N", 0.3333, 0.6667, 0.5029], ["N", 0.3333, 0.1667, 0.5029], ["N", 0.5, 0.5, 0.5029], ["N", 0.6667, 0.8333, 0.5029], ["N", 0.5, 0.0, 0.5029], ["N", 0.6667, 0.3333, 0.5029], ["N", 0.8333, 0.6667, 0.5029], ["N", 0.8333, 0.1667, 0.5029], ["Ga", 0.0, 0.5, 0.4632], ["Ga", 0.1667, 0.8333, 0.4632], ["Ga", 0.0, 0.0, 0.4632], ["Ga", 0.1667, 0.3333, 0.4632], ["Ga", 0.3333, 0.6667, 0.4632], ["Ga", 0.3333, 0.1667, 0.4632], ["Ga", 0.5, 0.5, 0.4632], ["Ga", 0.6667, 0.8333, 0.4632], ["Ga", 0.5, 0.0, 0.4632], ["Ga", 0.6667, 0.3333, 0.4632], ["Ga", 0.8333, 0.6667, 0.4632], ["Ga", 0.8333, 0.1667, 0.4632], ["N", 0.1667, 0.6667, 0.4503], ["N", 0.3333, 1.0, 0.4503], ["N", 0.1667, 0.1667, 0.4503], ["N", 0.3333, 0.5, 0.4503], ["N", 0.5, 0.8333, 0.4503], ["N", 0.5, 0.3333, 0.4503], ["N", 0.6667, 0.6667, 0.4503], ["N", 0.8333, 1.0, 0.4503], ["N", 0.6667, 0.1667, 0.4503], ["N", 0.8333, 0.5, 0.4503], ["N", 0.0, 0.8333, 0.4503], ["N", 1.0, 0.3333, 0.4503], ["Ga", 0.1667, 0.6667, 0.4106], ["Ga", 0.3333, 1.0, 0.4106], ["Ga", 0.1667, 0.1667, 0.4106], ["Ga", 0.3333, 0.5, 0.4106], ["Ga", 0.5, 0.8333, 0.4106], ["Ga", 0.5, 0.3333, 0.4106], ["Ga", 0.6667, 0.6667, 0.4106], ["Ga", 0.8333, 1.0, 0.4106], ["Ga", 0.6667, 0.1667, 0.4106], ["Ga", 0.8333, 0.5, 0.4106], ["Ga", 0.0, 0.8333, 0.4106], ["Ga", 1.0, 0.3333, 0.4106], ["N", 0.0, 0.5, 0.3977], ["N", 0.1667, 0.8333, 0.3977], ["N", 0.0, 0.0, 0.3977], ["N", 0.1667, 0.3333, 0.3977], ["N", 0.3333, 0.6667, 0.3977], ["N", 0.3333, 0.1667, 0.3977], ["N", 0.5, 0.5, 0.3977], ["N", 0.6667, 0.8333, 0.3977], ["N", 0.5, 0.0, 0.3977], ["N", 0.6667, 0.3333, 0.3977], ["N", 0.8333, 0.6667, 0.3977], ["N", 0.8333, 0.1667, 0.3977], ["Ga", 0.0, 0.5, 0.358], ["Ga", 0.1667, 0.8333, 0.358], ["Ga", 0.0, 0.0, 0.358], ["Ga", 0.1667, 0.3333, 0.358], ["Ga", 0.3333, 0.6667, 0.358], ["Ga", 0.3333, 0.1667, 0.358], ["Ga", 0.5, 0.5, 0.358], ["Ga", 0.6667, 0.8333, 0.358], ["Ga", 0.5, 0.0, 0.358], ["Ga", 0.6667, 0.3333, 0.358], ["Ga", 0.8333, 0.6667, 0.358], ["Ga", 0.8333, 0.1667, 0.358], ["N", 0.1667, 0.6667, 0.345], ["N", 0.3333, 1.0, 0.345], ["N", 0.1667, 0.1667, 0.345], ["N", 0.3333, 0.5, 0.345], ["N", 0.5, 0.8333, 0.345], ["N", 0.5, 0.3333, 0.345], ["N", 0.6667, 0.6667, 0.345], ["N", 0.8333, 1.0, 0.345], ["N", 0.6667, 0.1667, 0.345], ["N", 0.8333, 0.5, 0.345], ["N", 0.0, 0.8333, 0.345], ["N", 1.0, 0.3333, 0.345], ["H", 0.3333, 1.0, 0.3244], ["H", 0.1667, 0.1667, 0.3244], ["H", 0.3333, 0.5, 0.3244], ["H", 0.5, 0.8333, 0.3244], ["H", 0.6667, 0.6667, 0.3244], ["H", 0.6667, 0.1667, 0.3244], ["H", 0.8333, 0.5, 0.3244], ["H", 0.0, 0.8333, 0.3244], ["H", 1.0, 0.3333, 0.3244], ["Ga", 0.0022, 0.5022, 0.9987], ["Ga", 0.1632, 0.8288, 0.9984], ["Ga", 0.9987, 0.0041, 0.0045], ["Ga", 0.1652, 0.3306, 0.0072], ["Ga", 0.3331, 0.6673, 0.9987], ["Ga", 0.3335, 0.1687, 0.9978], ["Ga", 0.4972, 0.4954, 0.9995], ["Ga", 0.6736, 0.8337, 0.9978], ["Ga", 0.5071, 0.0023, 0.9998], ["Ga", 0.6638, 0.3394, 0.9989], ["Ga", 0.8352, 0.6665, 0.0096], ["Ga", 0.8444, 0.1722, 0.9942], ["N", 0.1679, 0.6674, 0.0128], ["N", 0.3335, 0.9976, 0.0114], ["N", 0.1663, 0.1646, 0.0147], ["N", 0.3334, 0.5007, 0.0131], ["N", 0.5035, 0.8321, 0.0124], ["N", 0.4978, 0.3323, 0.0139], ["N", 0.666, 0.6643, 0.0137], ["N", 0.8329, 0.0031, 0.0129], ["N", 0.6733, 0.1733, 0.011], ["N", 0.8366, 0.5001, 0.0139], ["N", 0.0019, 0.8379, 0.0137], ["N", 0.0016, 0.3375, 0.0138], ["Ga", 0.1671, 0.6665, 0.0519], ["Ga", 0.3342, 0.9999, 0.0512], ["Ga", 0.1681, 0.1662, 0.0541], ["Ga", 0.3348, 0.5022, 0.053], ["Ga", 0.5002, 0.8334, 0.0518], ["Ga", 0.4999, 0.3329, 0.0524], ["Ga", 0.6638, 0.6667, 0.0533], ["Ga", 0.8314, 0.001, 0.0523], ["Ga", 0.668, 0.1677, 0.0509], ["Ga", 0.8334, 0.4965, 0.0534], ["Ga", 0.003, 0.8357, 0.054], ["Ga", 0.9977, 0.3333, 0.0528], ["N", 0.0, 0.5, 0.0656], ["N", 0.1667, 0.8333, 0.0656], ["N", 0.0, 0.0, 0.0656], ["N", 0.1667, 0.3333, 0.0656], ["N", 0.3333, 0.6667, 0.0656], ["N", 0.3333, 0.1667, 0.0656], ["N", 0.5, 0.5, 0.0656], ["N", 0.6667, 0.8333, 0.0656], ["N", 0.5, 0.0, 0.0656], ["N", 0.6667, 0.3333, 0.0656], ["N", 0.8333, 0.6667, 0.0656], ["N", 0.8333, 0.1667, 0.0656], ["Ga", 0.0, 0.5, 0.1052], ["Ga", 0.1667, 0.8333, 0.1052], ["Ga", 0.0, 0.0, 0.1052], ["Ga", 0.1667, 0.3333, 0.1052], ["Ga", 0.3333, 0.6667, 0.1052], ["Ga", 0.3333, 0.1667, 0.1052], ["Ga", 0.5, 0.5, 0.1052], ["Ga", 0.6667, 0.8333, 0.1052], ["Ga", 0.5, 0.0, 0.1052], ["Ga", 0.6667, 0.3333, 0.1052], ["Ga", 0.8333, 0.6667, 0.1052], ["Ga", 0.8333, 0.1667, 0.1052], ["N", 0.1667, 0.6667, 0.1182], ["N", 0.3333, 1.0, 0.1182], ["N", 0.1667, 0.1667, 0.1182], ["N", 0.3333, 0.5, 0.1182], ["N", 0.5, 0.8333, 0.1182], ["N", 0.5, 0.3333, 0.1182], ["N", 0.6667, 0.6667, 0.1182], ["N", 0.8333, 1.0, 0.1182], ["N", 0.6667, 0.1667, 0.1182], ["N", 0.8333, 0.5, 0.1182], ["N", 0.0, 0.8333, 0.1182], ["N", 1.0, 0.3333, 0.1182], ["Ga", 0.1667, 0.6667, 0.1579], ["Ga", 0.3333, 1.0, 0.1579], ["Ga", 0.1667, 0.1667, 0.1579], ["Ga", 0.3333, 0.5, 0.1579], ["Ga", 0.5, 0.8333, 0.1579], ["Ga", 0.5, 0.3333, 0.1579], ["Ga", 0.6667, 0.6667, 0.1579], ["Ga", 0.8333, 1.0, 0.1579], ["Ga", 0.6667, 0.1667, 0.1579], ["Ga", 0.8333, 0.5, 0.1579], ["Ga", 0.0, 0.8333, 0.1579], ["Ga", 1.0, 0.3333, 0.1579], ["N", 0.0, 0.5, 0.1708], ["N", 0.1667, 0.8333, 0.1708], ["N", 0.0, 0.0, 0.1708], ["N", 0.1667, 0.3333, 0.1708], ["N", 0.3333, 0.6667, 0.1708], ["N", 0.3333, 0.1667, 0.1708], ["N", 0.5, 0.5, 0.1708], ["N", 0.6667, 0.8333, 0.1708], ["N", 0.5, 0.0, 0.1708], ["N", 0.6667, 0.3333, 0.1708], ["N", 0.8333, 0.6667, 0.1708], ["N", 0.8333, 0.1667, 0.1708], ["Ga", 0.0, 0.5, 0.2105], ["Ga", 0.1667, 0.8333, 0.2105], ["Ga", 0.0, 0.0, 0.2105], ["Ga", 0.1667, 0.3333, 0.2105], ["Ga", 0.3333, 0.6667, 0.2105], ["Ga", 0.3333, 0.1667, 0.2105], ["Ga", 0.5, 0.5, 0.2105], ["Ga", 0.6667, 0.8333, 0.2105], ["Ga", 0.5, 0.0, 0.2105], ["Ga", 0.6667, 0.3333, 0.2105], ["Ga", 0.8333, 0.6667, 0.2105], ["Ga", 0.8333, 0.1667, 0.2105], ["N", 0.1667, 0.6667, 0.2235], ["N", 0.3333, 1.0, 0.2235], ["N", 0.1667, 0.1667, 0.2235], ["N", 0.3333, 0.5, 0.2235], ["N", 0.5, 0.8333, 0.2235], ["N", 0.5, 0.3333, 0.2235], ["N", 0.6667, 0.6667, 0.2235], ["N", 0.8333, 1.0, 0.2235], ["N", 0.6667, 0.1667, 0.2235], ["N", 0.8333, 0.5, 0.2235], ["N", 0.0, 0.8333, 0.2235], ["N", 1.0, 0.3333, 0.2235], ["H", 0.3333, 1.0, 0.2441], ["H", 0.1667, 0.1667, 0.2441], ["H", 0.3333, 0.5, 0.2441], ["H", 0.5, 0.8333, 0.2441], ["H", 0.6667, 0.6667, 0.2441], ["H", 0.6667, 0.1667, 0.2441], ["H", 0.8333, 0.5, 0.2441], ["H", 0.0, 0.8333, 0.2441], ["H", 1.0, 0.3333, 0.2441], ["O", 0.8473, 0.4543, 0.6726], ["O", 0.5186, 0.9901, 0.9622], ["N", 0.3076, 0.1789, 0.9617], ["La", 0.5974, 0.9829, 0.6277], ["O", 0.9055, 0.6352, 0.8511], ["O", 0.4016, 0.2166, 0.8492], ["La", 0.5508, 0.1442, 0.874], ["O", 0.7111, 0.5741, 0.7874], ["O", 0.9794, 0.3524, 0.8296], ["La", 0.3235, 0.9944, 0.9391], ["La", 0.7369, 0.6354, 0.9456], ["La", 0.2219, 0.4973, 0.8175], ["O", 0.5846, 0.1119, 0.6615], ["O", 0.5956, 0.5225, 0.9116], ["La", 0.7418, 0.5737, 0.6942], ["O", 0.2549, 0.4662, 0.7704], ["O", 0.5737, 0.6908, 0.7306], ["O", 0.498, 0.5045, 0.9632], ["O", 0.0201, 0.0622, 0.8847], ["La", 0.9473, 0.4428, 0.8682], ["O", 0.4742, 0.5006, 0.6069], ["O", 0.1594, 0.8292, 0.6691], ["N", 0.9011, 0.204, 0.9587], ["O", 0.7807, 0.2063, 0.8924], ["N", 0.8847, 0.6145, 0.9111], ["Zr", 0.5232, 0.8211, 0.9458], ["La", 0.4088, 0.601, 0.694], ["O", 0.6097, 0.0445, 0.7197], ["La", 0.813, 0.1625, 0.8054], ["O", 0.8305, 0.1658, 0.6053], ["N", 0.6005, 0.3827, 0.7278], ["N", 0.4598, 0.6985, 0.8045], ["O", 0.8911, 0.188, 0.6548], ["O", 0.6071, 0.2891, 0.6067], ["Zr", 0.4241, 0.2973, 0.7037], ["N", 0.6819, 0.9553, 0.838], ["La", 0.0367, 0.8592, 0.8769], ["Zr", 0.721, 0.5667, 0.8778], ["La", 0.7296, 0.9413, 0.7432], ["La", 0.6787, 0.7386, 0.8231], ["N", 0.1039, 0.5067, 0.9093], ["N", 0.6899, 0.8213, 0.9606], ["N", 0.61, 0.9875, 0.7769], ["O", 0.6511, 0.8365, 0.603], ["O", 0.2851, 0.3391, 0.9163], ["N", 0.4885, 0.1972, 0.9159], ["Zr", 0.0656, 0.6542, 0.9293], ["La", 0.4061, 0.299, 0.6322], ["O", 0.7222, 0.2987, 0.7825], ["O", 0.964, 0.3945, 0.7242], ["La", 0.7809, 0.9865, 0.8826], ["O", 0.3032, 0.7276, 0.7146], ["O", 0.5889, 0.5365, 0.8459], ["O", 0.1838, 0.6555, 0.8445], ["La", 0.304, 0.7085, 0.7624], ["Zr", 0.3249, 0.0731, 0.8159], ["La", 0.2573, 0.5839, 0.6252], ["La", 0.3988, 0.951, 0.6899], ["O", 0.0788, 0.603, 0.7776], ["O", 0.2629, 0.458, 0.8605], ["O", 0.6698, 0.3897, 0.9633], ["La", 0.8288, 0.3676, 0.629], ["N", 0.345, 0.84, 0.5943], ["Zr", 0.4437, 0.3357, 0.9354], ["Zr", 0.0237, 0.1625, 0.6298], ["La", 0.0741, 0.7372, 0.8147], ["O", 0.9319, 0.6676, 0.7209], ["O", 0.1647, 0.1554, 0.6555], ["N", 0.5057, 0.441, 0.6676], ["N", 0.3255, 0.3877, 0.7201], ["O", 0.9289, 0.08, 0.7125], ["La", 0.5223, 0.1317, 0.7588], ["O", 0.1687, 0.331, 0.6078], ["N", 0.212, 0.8156, 0.905], ["O", 0.5013, 0.7697, 0.6528], ["La", 0.0886, 0.2861, 0.7418], ["N", 0.3166, 0.9024, 0.7936], ["La", 0.7968, 0.2148, 0.6941], ["La", 0.0737, 0.604, 0.6947], ["O", 0.116, 0.8045, 0.9627], ["O", 0.8135, 0.645, 0.6074], ["La", 0.614, 0.3749, 0.8188], ["O", 0.4135, 0.2408, 0.7883], ["La", 0.6563, 0.6852, 0.6333], ["La", 0.0746, 0.9897, 0.692], ["O", 0.3358, 0.6644, 0.9613], ["O", 0.2014, 0.5306, 0.6668], ["La", 0.7685, 0.283, 0.9357], ["O", 0.5382, 0.8442, 0.9065], ["N", 0.0061, 0.9926, 0.6096], ["O", 0.9992, 0.5015, 0.9621], ["O", 0.9211, 0.1186, 0.7707], ["La", 0.0263, 0.7982, 0.6294], ["La", 0.3091, 0.6732, 0.883], ["La", 0.2393, 0.2515, 0.8727], ["O", 0.8628, 0.7757, 0.6624], ["La", 0.8523, 0.5017, 0.7578], ["O", 0.5291, 0.1046, 0.8257], ["La", 0.4859, 0.4935, 0.7603], ["La", 0.1388, 0.3889, 0.9427], ["N", 0.0386, 0.5465, 0.6091], ["Zr", 0.5015, 0.9032, 0.8113], ["N", 0.3065, 0.0804, 0.7079], ["O", 0.7826, 0.7758, 0.8734], ["O", 0.7039, 0.3772, 0.8638], ["N", 0.1365, 0.9548, 0.8338]]}, "definitions": "The barrier for holes is the channel's valence edge less the insulator's, and that for electrons is the insulator's conduction edge less the channel's. By our own rule, the glass's valence edge passes over one filled level for every 20 anions, which in oxides usually puts it 0.2 to 0.7 eV under the highest, and with nitrogen can put it further. Its conduction edge passes over up to as many empty levels that are spread over fewer than ten atoms.", "run_times": ["r²SCAN and HSE06 on the channel's crystal (4 atoms): 11 s on 16 vCPUs (Intel Xeon).", "melt, quench and vibrations of the glass with PET-MAD, 6 runs (96 atoms): 1,643 to 3,954 s each on 4 vCPUs (AMD EPYC).", "r²SCAN relaxation of the glass in the DFT code, 6 runs (96 atoms): 347 to 2,919 s each on 16 vCPUs (AMD EPYC, Intel Xeon).", "levels of the glass in the DFT code, once with HSE06 and twice with dielectric-dependent PBE0, 6 runs (96 atoms): 234 to 746 s each on 16 vCPUs (AMD EPYC, Intel Xeon).", "melt and quench of the insulator on the channel with PET-MAD, 10 runs (274 atoms): 564 to 1,805 s each on 16 vCPUs (AMD EPYC, Intel Xeon).", "r²SCAN relaxation of the stack in the DFT code, 10 runs (364 atoms): 614 to 1,422 s each on 16 vCPUs (AMD EPYC, Intel Xeon)."]}